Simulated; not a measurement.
{"formula": "CdZn3O4", "space_group": "Pmn2_1", "property": "piezoelectric response", "method": {"name": "r²SCAN, from the Berry phases and stresses of strained cells, the Born charges and the vibrations at Γ, at 0 K", "program": "dft", "known_error": "In our tests of r²SCAN on three crystals like wurtzite, d₃₃ was 2 to 20% from the measured one, and a soft crystal's coefficients, or those whose electrons' and atoms' parts largely cancel, can be much further off."}, "notes": ["The coefficients are the independent ones of one domain, in Voigt's notation, with x along a and y in the plane of a and b. e is for a held strain, and d for a free crystal. Both change sign in the inverted crystal.", "The remaining notes are on the crystal's structure and ground state.", "The gap of an oxide of Zn, Cd, In or tetravalent Sn in r²SCAN is often half the real one."], "caution": "The crystal's structure or ground state is in some doubt; see the notes after the results.", "values": {"largest_longitudinal_e_C_per_m2": 1.35, "largest_longitudinal_d_pC_per_N": 16.1, "largest_shear_d_pC_per_N": 22.4, "size_of_hydrostatic_d_pC_per_N": 0.3, "largest_longitudinal_g_mV_m_per_N": 128, "largest_thickness_coupling_k2_percent": 9.3, "largest_shear_thickness_coupling_k2_percent": 17.8, "largest_clamped_film_e31f_C_per_m2": 1.43, "largest_harvesting_figure_GPa": 19.9, "e_C_per_m2": {"e15": 0.53, "e24": 0.54, "e31": 0.65, "e32": 0.66, "e33": -1.35}, "d_pC_per_N": {"d15": 16.8, "d24": 17.3, "d31": 7.8, "d32": 8.0, "d33": -16.1}, "elastic_constants_GPa": {"C11": 185, "C12": 122, "C13": 110, "C22": 184, "C23": 109, "C33": 192, "C44": 31.0, "C55": 31.6, "C66": 30.9}}, "structure": {"cell": {"a": 6.657, "b": 5.757, "c": 5.338}, "sites": [["Cd", "2a", 0, 0.1637, 0], ["Zn", "2a", 0, 0.8226, 0.4986], ["Zn", "4b", 0.2486, 0.3361, 0.5005], ["O", "2a", 0, 0.1585, 0.583], ["O", "2a", 0, 0.8025, 0.129], ["O", "4b", 0.2325, 0.6545, 0.6319]], "relaxed_in": "r²SCAN", "starting_structure": "a calculated one from the Alexandria database"}, "ground_state": {"method": "r²SCAN", "program": "dft", "energy_above_hull_meV_per_atom": 25, "magnetic_order": "none"}, "notes_on_the_results": {"notes": ["The longitudinal e is largest in size along c, at −1.35 C/m². Of that, +0.67 comes from the electrons with the atoms held, and −2.02 from the atoms' shifts, to which the vibration at 350 cm⁻¹ (85% O and 12% Zn, by kinetic energy) gives −1.71.", "A plate's most nearly longitudinal thickness vibration has a coupling k² of up to 9.3%, with the plate's normal along c. Along it, the static permittivity with the cell held is 10.6, and the stiffness against stretching is 192 GPa. A shear thickness vibration's k² is up to 17.8%, with the normal along (x, y, z) = (0.00, 0.54, 0.84). Its motion is along (x, y, z) = (0.00, 0.87, −0.49), with an e of 0.87 C/m² in size and a stiffness at zero field of 37.9 GPa. The static permittivity along that normal is 10.3.", "In a film that its substrate holds in the plane, the transverse coefficient e₃₁,f, which is the charge on its faces for a stretch in the plane, is up to 1.43 C/m² in size, with the film's normal along c. With that normal, e₃₁,f is +1.43 C/m² for any stretch in the plane. Of the +1.43, −0.71 comes from the electrons with the atoms held, and +2.14 from the atoms' shifts, to which the vibration at 350 cm⁻¹ (85% O and 12% Zn, by kinetic energy) gives +1.74. The harvesting figure e₃₁,f²/ε is up to 19.9 GPa, with the normal along c, where the film's relative permittivity is 11.6.", "In size, the largest longitudinal d is 16.1 pC/N, along c. The largest voltage coefficient g of a plate with electrodes on its faces, which is d over the free crystal's permittivity, both along its normal, is 128 mV m/N, along c. The largest shear coefficient of any cut is 22.4 pC/N in size, with the field along (x, y, z) = (0.00, 0.52, 0.86), and the shear in a plane that contains the field. The hydrostatic coefficient, which is the polarisation that an equal pressure on all sides gives, is 0.3 pC/N in size. For a field along the polar axis, in whichever sense gives the larger result, the least of the three principal strain coefficients is −8.0 pC/N.", "The remaining notes are on the crystal's structure and ground state.", "Learned potentials relaxed some other structures of this formula and put them higher, and DFT didn't calculate them, so one may still be lower."]}, "run_times": {"this_property": ["r²SCAN DFPT Γ-point phonons, permittivity and Born charges with their ground state (16 atoms, 200 k-points, 990-point k-mesh for the density and further k-points of its own for the field's response): 4.9 min on 16 vCPUs (AMD EPYC).", "r²SCAN single point with Berry-phase polarisation, 7 runs (16 atoms, 504 k-points): 18 to 26 s each on 16 vCPUs (AMD EPYC), summing to 2.5 min.", "Together these used 2.0 vCPU-hours."]}}